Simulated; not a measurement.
{"formula": "BiScTe3", "space_group": "R3m", "property": "point defect", "of": {"defect": "Gd on Bi's site"}, "method": {"name": "r²SCAN+rVV10 supercell at one k-point, searched from several starting structures in PBEsol, corrected for its size, and set against HSE06's band edges, with the 4f electrons of Gd held in the core, as many as Gd³⁺ has, but put in the valence for a final correction to the energy", "program": "VASP 6.6.1, with our DFT code for the band edges and the permittivity, and pydefect 0.10.1 for the correction", "known_error": "This sort of defect wasn't checked systematically, but donors' levels deeper than 0.1 eV were 0.4 eV from measured ones on average, and anion vacancies' 0.6 eV; any level at which the 4f shell of Gd gains or loses an electron is missing, and so is any charge that needs one; formation energies were 0.5 eV off for Schottky and Frenkel pairs, nearly all in halides, and a like calculation of neutral oxygen vacancies was 0.8 eV off. The correction for Gd's 4f electrons hasn't been checked against measurement."}, "notes": ["Charges from +2 to −2 were calculated, in a supercell of 50 atoms whose images lie 11.2 Å apart. There, at one mean-value k-point, away from Γ, VASP relaxed 15 defect structures with PBEsol, and then, with r²SCAN+rVV10, the best at each charge that the defect held. A relaxation stops, often at its first step in the second functional, once it is predicted to gain under 4 meV more in the first or 8 meV in the second, and that gain is counted. One that runs out of steps may have up to 50 meV left. The size correction (after Kumagai and Oba) uses a static permittivity of 17 to 43 by axis.", "An electron that might trap itself beside it wasn't sought. Only the nearest neighbours are listed, so longer bonds may be left out.", "The remaining notes are on the crystal's structure and ground state.", "Without spin–orbit coupling, the gap in r²SCAN+rVV10 of a compound of Pb, Bi or Po can be far wider than the real one, as it is in PbTe and Bi₂Te₃.", "With spin–orbit coupling a gap in r²SCAN+rVV10 is usually too narrow, so it needn't be nearer the real one than the gap without."], "structure": {"cell": {"a": 4.248, "c": 30.965}, "sites": [["Bi", "3a", 0, 0, 0], ["Sc", "3a", 0, 0, 0.2038], ["Te", "3a", 0, 0, 0.3895], ["Te", "3a", 0, 0, 0.5946], ["Te", "3a", 0, 0, 0.8221]], "relaxed_in": "r²SCAN+rVV10", "starting_structure": "a calculated one, made by putting other elements into a structure from the Materials Project or the Crystallography Open Database and relaxing it with the learned potential PET-OMat"}, "values": {"host_band_gap_eV": 1.29, "stable_charges": [0], "transition_levels": [], "formation_energy_with_fermi_level_at_valence_band_top_eV": {"0": 0.28}, "formation_energy_with_fermi_level_in_mid_gap_eV": 0.28, "growth_for_these_energies": {"favours_the_defect": "most", "chemical_potentials_from_elements_at_0_K_eV": {"Gd": -3.87, "Bi": -0.42}, "in_equilibrium_with": ["the phases into which the crystal would decompose, in its place", "solid Bi₂Te₃ from the Materials Project", "solid Gd₂Te₃ from the Materials Project"]}}, "ground_state": {"method": "r²SCAN+rVV10", "program": "our DFT code", "energy_above_hull_meV_per_atom": 23, "magnetic_order": "none"}, "notes_on_the_results": {"notes": ["Aligned by the mean electrostatic potential, HSE06's valence-band top lies 0.11 eV below r²SCAN+rVV10's, and its conduction-band bottom 0.17 eV above r²SCAN+rVV10's, whose gap is 1.01 eV with the supercell's settings. Spin–orbit coupling is left out, and may narrow that gap by up to about 1 eV. Unless it is said below, a deep level stays put while those edges move, so its depth changes by that edge's shift.", "The defect is neutral at every Fermi level, with no level in the gap.", "At a charge of 0, it has 6 Te at 3.09 to 3.15 Å, where Bi had 6 Te at 3.01 to 3.32 Å, and lies 0.4 Å off the site.", "These energies put the crystal 23 meV per atom above its competing phases of other formulas, which is within the functional's error, so it is taken as level with them, which narrows the chemical potentials' range or fixes them.", "The 4f electrons of Gd are held in the core, so any band edge, level or trapping that they would bring is left out. But the competing phases have those electrons in the valence. So VASP repeated the finished supercell that way at a charge of 0, with the atoms held and seven more unpaired electrons, and likewise the ferromagnetic metal. That moved the formation energy by +0.15 eV at 0, which the energies here include."]}, "run_times": {"this_property": ["Our DFT code, r²SCAN single point, 2 runs (5 atoms): 5 s (64 k-points) and 17 s (338 k-points) on 4 vCPUs (Intel Xeon).", "Our DFT code, r²SCAN single point with band energies, 5 runs (5 atoms): from 4 s (121 k-points, bands at 4 k-points) to 8 s (64 k-points, bands at 49 k-points) on 4 vCPUs, summing to 30 s.", "Our DFT code, HSE06 single point with band energies (5 atoms, 100 k-points, bands at 3 k-points): 93 s on 16 vCPUs (AMD EPYC).", "Our DFT code, r²SCAN DFPT Γ-point phonons, permittivity and Born charges with their ground state (5 atoms, 169 k-points, further k-points of its own for the field's response): 38 s on 16 vCPUs (AMD EPYC).", "pydefect, finite-size charge corrections, 12 runs: 2 to 3 s each on 4 vCPUs (AMD EPYC), summing to 27 s.", "Its runs, timed or not, include those on the perfect crystal, and any on an element, but not those behind its hull of competing phases."]}}